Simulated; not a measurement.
{"formula": "Cs2RbLuCl6", "space_group": "Fm-3m", "property": "electric field gradients and quadrupole couplings", "method": {"name": "r²SCAN+rVV10", "program": "dft", "known_error": "In our tests on 74 crystals, 83 quadrupole couplings of various elements lay typically 10% from the measured ones, and within 25% four times in five, though small ones can be far off."}, "notes": ["The gradients are for atoms at rest. Vzz is the tensor's principal value of largest size. A coupling is the size of eQVzz/h, for the isotope's tabulated quadrupole moment Q (Stone, IAEA, INDC(NDS)-0833, 2021).", "Spin–orbit coupling is left out, which can move the gradients at and beside Lu. In our tests it moved some heavy elements' by next to nothing, and Bi's in Bi₂Se₃ by over half.", "The remaining notes are on the crystal's structure and ground state.", "The gap of a halide in r²SCAN+rVV10 is typically 25 to 35% too narrow, by our tests."], "structure": {"cell": {"a": 11.202}, "sites": [["Cs", "8c", 0.25, 0.25, 0.25], ["Rb", "4a", 0, 0, 0], ["Lu", "4b", 0.5, 0.5, 0.5], ["Cl", "24e", 0.2713, 0, 0]], "relaxed_in": "r²SCAN+rVV10", "starting_structure": "a calculated one from the Materials Project"}, "values": {"sites": {"Cs": {"Vzz_1e21_V_per_m2": 0.0}, "Rb": {"Vzz_1e21_V_per_m2": 0.0}, "Lu": {"Vzz_1e21_V_per_m2": 0.0}, "Cl": {"Vzz_1e21_V_per_m2": 2.6, "asymmetry": 0.0, "Vzz_axis": "along ⟨100⟩ (towards a neighbouring Lu)", "isotope": "35Cl", "quadrupole_coupling_size_MHz": 5.13, "highest_NQR_line_MHz": 2.57}}}, "ground_state": {"method": "r²SCAN+rVV10", "program": "dft", "energy_above_hull_meV_per_atom": 33, "magnetic_order": "none"}, "notes_on_the_results": {"notes": ["Among the atoms of Cl, Vzz lies along 3 different directions.", "By Löwdin's projections, Cl's p orbital along the axis of Vzz holds 1.82 electrons, and the two across it 1.86 each on average. These counts move charge from anions to cations, so they compare only between sites with like neighbours, and to about 0.03 electron. In our tests an imbalance of under 0.2 electron followed the gradient poorly."]}, "run_times": {"this_property": ["r²SCAN+rVV10 single point with electric field gradients (10 atoms, 5×5×5 k-mesh): 32 s on 4 vCPUs (Intel Xeon).", "r²SCAN+rVV10 single point (10 atoms, 5×5×5 k-mesh): 26 s on 4 vCPUs (Intel Xeon).", "Together these used 3.9 vCPU-minutes."]}}